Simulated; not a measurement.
{"formula": "LiUBrF4", "space_group": "C2/m", "property": "electric field gradients and quadrupole couplings", "method": {"name": "r²SCAN+U (U = 1 eV on uranium)", "program": "dft", "known_error": "In our tests on 74 crystals, none a known magnet or with a U, 83 quadrupole couplings lay typically 10% from the measured ones, but small ones can be far off, and in four salts with nearly degenerate d orbitals Fe's Mössbauer splittings were mostly 1.6 to 3 times too large."}, "notes": ["The gradients are for atoms at rest. Vzz is the tensor's principal value of largest size. A coupling is the size of eQVzz/h, for the isotope's tabulated quadrupole moment Q (Stone, IAEA, INDC(NDS)-0833, 2021). A site's number counts its element's sites in the structure's order.", "Spin–orbit coupling is left out, which can move the gradients at and beside U. In our tests it moved some heavy elements' by next to nothing, and Bi's in Bi₂Se₃ by over half.", "The gradients are those of the magnetic state, whose order, uneven filling of the orbitals or slight distortion can give a site a gradient or an asymmetry that the structure's symmetry forbids. Where it makes a site's atoms differ, the largest is given. An NQR line leaves out the hyperfine field of that order, which would split it.", "The remaining notes are on the crystal's structure and ground state.", "The ground state's moments on uranium are the spins alone, without the orbital moments that spin–orbit coupling brings. The real moments on uranium, and their order, may be quite different, or they may vanish.", "In our tests on UO₂, CeO₂ and CeF₃, the gap in r²SCAN+U was about 1 to 3 eV too narrow (against the measured gaps in Chen and Kaltsoyannis, J. Phys. Chem. C 126, 11426, 2022; Lukens et al., Chemical Science, 2023; and Itoh et al., Journal of Luminescence, 2009).", "r²SCAN+U can choose the wrong magnetic order, or give one to a crystal that really has none."], "caution": "Some of these results are doubtful; see the notes after them.", "structure": {"cell": {"a": 10.553, "b": 7.135, "c": 7.034, "beta": 107.78}, "sites": [["Li", "4i", 0.1316, 0, 0.2767], ["U", "4i", 0.2618, 0, 0.8717], ["Br", "4i", 0.4951, 0, 0.246], ["F", "4i", 0.0524, 0, 0.8165], ["F", "4i", 0.194, 0, 0.549], ["F", "8j", 0.2088, 0.1878, 0.1415]], "relaxed_in": "r²SCAN+U (U = 1 eV on uranium)", "starting_structure": "a calculated one from the Alexandria database"}, "values": {"sites": {"Li": {"Vzz_1e21_V_per_m2": 0.109, "asymmetry": 0.5, "isotope": "7Li", "quadrupole_coupling_size_MHz": 0.106, "highest_NQR_line_MHz": 0.055}, "U": {"Vzz_1e21_V_per_m2": null}, "Br": {"Vzz_1e21_V_per_m2": 9.19, "asymmetry": 0.96, "Vzz_axis": "at 25° to its shortest bond (to U)", "isotope": "79Br", "quadrupole_coupling_size_MHz": 68.6, "highest_NQR_line_MHz": 39.2}, "F1": {"Vzz_1e21_V_per_m2": 4.99, "asymmetry": 0.38}, "F2": {"Vzz_1e21_V_per_m2": 4.35, "asymmetry": 0.45}, "F3": {"Vzz_1e21_V_per_m2": -3.54, "asymmetry": 0.82}}}, "ground_state": {"method": "r²SCAN+U", "program": "dft", "energy_above_hull_meV_per_atom": 35, "magnetic_order": "antiferromagnetic"}, "notes_on_the_results": {"notes": ["In 10²¹ V/m², Vzz comes out as +15.3 (asymmetry 0.46) at U. That isn't given as a value, since the f shell may be partly filled, and this calculation can't be relied on for which of its orbitals are filled.", "By Löwdin's projections, Br's p orbital along the axis of Vzz holds 1.70 electrons, and the two across it 1.82 each on average. These counts move charge from anions to cations, so they compare only between sites with like neighbours, and to about 0.03 electron. In our tests an imbalance of under 0.2 electron followed the gradient poorly.", "Where the asymmetry is near 1, Vzz's sign and axis say little.", "The remaining notes are on the crystal's structure and ground state.", "The electrons with a U may settle in several states, and this is the lowest that a search found in this cell."]}, "run_times": {"this_property": ["r²SCAN+U single point with electric field gradients (14 atoms, 180 k-points, spin-polarised): 2.4 min on 16 vCPUs (Intel Xeon).", "r²SCAN+U single point (14 atoms, 180 k-points, spin-polarised): 1.8 min on 16 vCPUs (Intel Xeon).", "Together these used 68 vCPU-minutes."]}}